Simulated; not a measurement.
{"formula": "CaFe3Ge2", "space_group": "P6_3/mmc", "property": "orbital make-up of the electronic states", "method": {"name": "r²SCAN, with Löwdin's projections of the states", "program": "our DFT code", "known_error": "In our tests on 61 crystals, our DFT code and VASP agreed within 0.05 eV on a centre and 1 point on a share nine times in ten, but another choice of orbitals often changes a share by 10 to 60% of itself, and typically moves a centre by 0.1 eV, or by 0.3 for an early metal's d and 0.7 for a metal's p."}, "notes": ["Our DFT code projects the states on free atoms' orbitals, made orthogonal by Löwdin's method, and our own script averages over energy, so counts and shares are approximate.", "A shell's centre is the mean energy of the middle 80% of its filled states, over all its element's atoms, and its marks are the means around their 10% and 90% points. Its count includes its share of the bonds, so a formally empty shell has one too.", "Energies are from the Fermi level, and states are counted down to −12 eV, or −17 for Ge 4s and Ge 4p. A shell may have gaps between its marks, so its centre is a mean and needn't be a level. Weight in a distant band can pull a mark far out, and the centre too.", "Densities of states are of both spins, and are converged to about 5%, except beside narrow peaks and in dips. Those at the Fermi level are averaged over about 0.1 eV, so beside a steep edge they take in its tail.", "The rest of the states lies in shells that aren't named, such as most elements' outer s, or in no orbital, as between the atoms. Most metals' empty p shells aren't projected on, so their neighbours' counts and shares take in part of that weight.", "The empty d shell of Ca is projected on for the shares, and not for the counts.", "The d shell of Ca is wide enough to take in part of the neighbours' states, so its weight at the Fermi level can be too high.", "The remaining notes are on the crystal's structure and ground state.", "r²SCAN puts the magnetic metals Cr, Fe and Co too low in energy beside many of their compounds, so one that has been made can seem unstable, most of all where that element is among its competing phases.", "r²SCAN can give a metal moments that are too large, or that the real one lacks, and can choose the wrong order."], "structure": {"cell": {"a": 4.035, "c": 14.069}, "sites": [["Ca", "2b", 0, 0, 0.25], ["Fe", "2a", 0, 0, 0], ["Fe", "4f", "1/3", "2/3", 0.066], ["Ge", "4f", "1/3", "2/3", 0.6092]], "relaxed_in": "r²SCAN", "starting_structure": "a calculated one from the Alexandria database"}, "values": {"filled_shells": {"Fe 3d": {"electrons_per_atom": 6.8, "centre_eV": -2.65, "lower_mark_eV": -4.6, "upper_mark_eV": -0.7}, "Ge 4s": {"electrons_per_atom": 1.6, "centre_eV": -9.1, "lower_mark_eV": -10.5, "upper_mark_eV": -4.3}, "Ge 4p": {"electrons_per_atom": 3.5, "centre_eV": -3.26, "lower_mark_eV": -5.4, "upper_mark_eV": -1.1}}, "states_at_the_fermi_level_per_eV_per_atom": 0.61, "mean_states_per_eV_per_atom_in_ranges_from_the_fermi_level": {"−1.5 to 0 eV": 0.64, "−0.3 to 0 eV": 0.68, "0 to 0.3 eV": 0.59, "0 to 1.5 eV": 0.57}, "shares_at_the_fermi_level_percent": {"Fe 3d": 65, "Ge 4p": 14, "Ca 3d": 12, "Ge 4s": 1, "the rest": 8}, "states_at_the_fermi_level_per_eV_per_atom_of_its_element": {"Ca 3d": 0.42, "Fe 3d": 0.79, "Ge 4s": 0.025, "Ge 4p": 0.26}}, "ground_state": {"method": "r²SCAN", "program": "our DFT code", "energy_above_hull_meV_per_atom": 50, "magnetic_order": "ferromagnetic"}, "notes_on_the_results": {"notes": ["Within 1.5 eV of the Fermi level the density of states, per eV and atom and averaged over about 0.1 eV, is highest (0.95) at the upper end of that range. Within 1.5 eV of the Fermi level it is lowest (0.32) at +1.15 eV."]}, "run_times": {"this_property": ["Our DFT code, r²SCAN single point with density of states, 2 runs (12 atoms, 300 k-points, 1,805-point k-mesh for the density of states, spin-polarised): 41 s each on 16 vCPUs (AMD EPYC).", "Of these, the runs added for the analysis of the shells (methods run: r²SCAN) used 11 vCPU-minutes.", "Of these, the runs added for the analysis of the Fermi level (methods run: r²SCAN) used 11 vCPU-minutes.", "A calculation may also rest on runs that weren't added for it."]}}